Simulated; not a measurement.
{"formula": "Li3VCl6", "space_group": "C2", "property": "electric field gradients and quadrupole couplings", "method": {"name": "r²SCAN+U (U = 1 eV on V)", "program": "dft", "known_error": "In our tests on 74 crystals, none a known magnet or with a U, 83 quadrupole couplings lay typically 10% from the measured ones, but small ones can be far off, and in four salts with nearly degenerate d orbitals Fe's Mössbauer splittings were mostly 1.6 to 3 times too large."}, "notes": ["The gradients are for atoms at rest. Vzz is the tensor's principal value of largest size. A coupling is the size of eQVzz/h, for the isotope's tabulated quadrupole moment Q (Stone, IAEA, INDC(NDS)-0833, 2021). A site's number counts its element's sites in the structure's order.", "The gradients are those of the magnetic state, whose order, uneven filling of the orbitals or slight distortion can give a site a gradient or an asymmetry that the structure's symmetry forbids. Where it makes a site's atoms differ, the largest is given. An NQR line leaves out the hyperfine field of that order, which would split it.", "The remaining notes are on the crystal's structure and ground state.", "In our tests on five chlorides and bromides, the gap in r²SCAN with a U was up to 1.5 eV too narrow.", "r²SCAN+U can choose the wrong magnetic order, or give one to a crystal that really has none."], "caution": "The crystal's structure or ground state is in some doubt; see the notes after the results.", "structure": {"cell": {"a": 6.303, "b": 10.743, "c": 6.293, "beta": 109.5}, "sites": [["Li", "2a", 0, 0, 0], ["Li", "2a", 0, 0.3346, 0], ["Li", "2b", 0, 0.5097, 0.5], ["V", "2a", 0, 0.6697, 0], ["Cl", "4c", 0.2266, 0.5117, 0.2375], ["Cl", "4c", 0.2366, 0.8299, 0.226], ["Cl", "4c", 0.2391, 0.6649, 0.7723]], "relaxed_in": "r²SCAN+U (U = 1 eV on V)", "starting_structure": "a calculated one, made by putting other elements into a structure from the Materials Project or the Crystallography Open Database and relaxing it with the learned potential PET-OMat"}, "values": {"sites": {"Li1": {"Vzz_1e21_V_per_m2": 0.063, "asymmetry": 0.08, "isotope": "7Li", "quadrupole_coupling_size_MHz": 0.061, "highest_NQR_line_MHz": 0.031}, "Li2": {"Vzz_1e21_V_per_m2": -0.026, "asymmetry": 0.0, "isotope": "7Li", "quadrupole_coupling_size_MHz": 0.025, "highest_NQR_line_MHz": 0.012}, "Li3": {"Vzz_1e21_V_per_m2": -0.044, "asymmetry": 0.24, "isotope": "7Li", "quadrupole_coupling_size_MHz": 0.043, "highest_NQR_line_MHz": 0.022}, "V": {"Vzz_1e21_V_per_m2": 7.52, "asymmetry": 0.49, "isotope": "51V", "quadrupole_coupling_size_MHz": 9.46, "highest_NQR_line_MHz": 1.98}, "Cl1": {"Vzz_1e21_V_per_m2": 7.12, "asymmetry": 0.51, "Vzz_axis": "towards a neighbouring V", "isotope": "35Cl", "quadrupole_coupling_size_MHz": 14.1, "highest_NQR_line_MHz": 7.32}, "Cl2": {"Vzz_1e21_V_per_m2": 9.31, "asymmetry": 0.13, "Vzz_axis": "towards a neighbouring V", "isotope": "35Cl", "quadrupole_coupling_size_MHz": 18.4, "highest_NQR_line_MHz": 9.22}, "Cl3": {"Vzz_1e21_V_per_m2": 6.79, "asymmetry": 0.51, "Vzz_axis": "towards a neighbouring V", "isotope": "35Cl", "quadrupole_coupling_size_MHz": 13.4, "highest_NQR_line_MHz": 6.99}}}, "ground_state": {"method": "r²SCAN+U", "program": "dft", "energy_above_hull_meV_per_atom": 7, "magnetic_order": "ferromagnetic", "kind_of_order_is_decided_in_this_method": false}, "notes_on_the_results": {"notes": ["By Löwdin's projections, Cl1's p orbital along the axis of Vzz holds 1.77 electrons, and the two across it 1.91 each on average; Cl2's p orbital along the axis of Vzz holds 1.77 electrons, and the two across it 1.92 each on average; Cl3's p orbital along the axis of Vzz holds 1.77 electrons, and the two across it 1.92 each on average. These counts move charge from anions to cations, so they compare only between sites with like neighbours, and to about 0.03 electron. In our tests an imbalance of under 0.2 electron followed the gradient poorly.", "The remaining notes are on the crystal's structure and ground state.", "The magnetic order is undecided, since the lowest states are too close to rank with confidence.", "The gap depends on the order: in r²SCAN+U and on the same k-points, another state, with opposed spins and no net moment, has a gap that is 0.18 eV wider.", "The electrons with a U may settle in several states, and this is the lowest that a search found in this cell."]}, "run_times": {"this_property": ["r²SCAN+U single point with electric field gradients (10 atoms, 192 k-points, spin-polarised): 15 s on 16 vCPUs (Intel Xeon).", "r²SCAN+U single point (10 atoms, 192 k-points, spin-polarised): 23 s on 16 vCPUs (Intel Xeon).", "Together these used 10 vCPU-minutes."]}}